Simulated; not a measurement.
{"formula": "C2H8Cl2CuN4", "space_group": "C2/c", "property": "band gap", "method": {"name": "HSE06, without phonons or spin–orbit coupling", "program": "dft", "known_error": "In our tests on 44 magnetic insulators of 3d metals, HSE06 missed the measured gap, mostly an edge of absorption, by 0.7 eV on average, and was usually too wide."}, "notes": ["Excitations within a partly filled d shell can absorb light far below this gap.", "Coordinates of k are in the reciprocal axes of the conventional cell.", "The remaining notes are on the crystal's structure and ground state.", "r²SCAN makes azides too stable beside N₂. So an azide can seem stable though the real one would release energy by giving off N₂.", "r²SCAN binds monovalent Cu in halides too weakly against divalent Cu and the metal, by 0.3 to 0.5 eV for each Cu atom in our tests against measurement. So it makes the real CuCl, CuBr and CuI unstable, and halides with less Cu too stable.", "r²SCAN+rVV10 can choose the wrong magnetic order, or give one to a crystal that really has none."], "structure": {"cell": {"a": 14.855, "b": 10.998, "c": 10.571, "beta": 120.42}, "sites": [["Cu", "8f", 0.0349, 0.1067, 0.4346], ["C", "8f", 0.1516, 0.4791, 0.8155], ["C", "8f", 0.235, 0.3637, 0.2401], ["N", "8f", 0.0425, 0.0746, 0.9604], ["N", "8f", 0.0827, 0.148, 0.9189], ["N", "8f", 0.1212, 0.2165, 0.8801], ["N", "8f", 0.1752, 0.3902, 0.3142], ["H", "8f", 0.1051, 0.469, 0.8678], ["H", "8f", 0.1088, 0.4455, 0.7033], ["H", "8f", 0.1063, 0.3419, 0.2621], ["H", "8f", 0.1871, 0.3881, 0.1249], ["H", "8f", 0.1938, 0.0822, 0.7096], ["H", "8f", 0.2248, 0.4299, 0.8777], ["H", "8f", 0.2159, 0.3598, 0.4208], ["H", "8f", 0.2538, 0.2674, 0.2516], ["Cl", "8f", 0.0385, 0.31, 0.4629], ["Cl", "8f", 0.1441, 0.1049, 0.3439]], "relaxed_in": "r²SCAN+rVV10", "starting_structure": "a measured one from the Crystallography Open Database"}, "values": {"band_gap_eV": 3.06, "gap_type": "indirect, but nearly direct", "valence_top_at": "zone-boundary point k = (1, 0, 0)", "conduction_bottom_at": "zone-boundary point k = (1, 0, −0.5)", "least_direct_gap_eV": 3.08, "least_direct_gap_at": "zone-boundary point k = (1, 0, 0)", "sizes_of_the_largest_moments_within_atomic_spheres_μB": {"Cu": 0.66}}, "ground_state": {"method": "r²SCAN+rVV10", "program": "dft", "energy_above_hull_meV_per_atom": 278, "band_gap_eV": 1.37, "magnetic_order": "antiferromagnetic"}, "notes_on_the_results": {"notes": ["The remaining notes are on the crystal's structure and ground state.", "Its volume ends 6% smaller than in the measured structure from which it began. The calculation leaves out thermal and zero-point expansion."]}, "run_times": {"this_property": ["HSE06 single point with band energies (68 atoms, 12 k-points, bands at 4 k-points, spin-polarised): 1.8 min on 32 vCPUs (AMD EPYC)."]}}